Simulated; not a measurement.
{"series": "CNC(CH3)(O)NC* → CH3C(O)NC* + CN*, on the clean faces of conductors", "what_changes": "the face", "about": "These values are gathered from the members' own records, and the series may have further members that aren't given here. A pair of members is compared in the methods that have both. The methods disagree on it if two put it in opposite orders, each by more than any stated margin, and it's otherwise too close to tell if one is within that margin. Signs are counted likewise. A percentage is null where the mean size is within the margin. Agreement between methods doesn't show that they're right.", "quantities": [{"quantity": "the reaction's energy, in eV", "methods_and_checks": ["Plane-wave PAW DFT. rev-vdW-DF2 made the structures and vibrations, from starts that learned potentials proposed, and r²SCAN+rVV10, optB88-vdW and RPBE are single points on those structures. optB88-vdW is close kin to rev-vdW-DF2, so their agreement shows little, and RPBE has no dispersion, so it binds large fragments too weakly. A star marks what is adsorbed. Each fragment is alone in its cell on a clean face, where a film that grows is crowded and rough. Energies are electronic, with no zero-point energy unless they say so. Against 9 binding energies of H, O and small molecules on Ru, Rh and Ir, derived from measurements, the mean absolute error was 0.33 eV (29% of the mean size) in rev-vdW-DF2, 0.49 (43%) in r²SCAN+rVV10, 0.33 (29%) in optB88-vdW and 0.29 (25%) in RPBE. In rev-vdW-DF2, all of them were too strong. RPBE's error is mostly that of NH₃ and two alkanes, which it binds too weakly or not at all. In rev-vdW-DF2, 7 differences between them of over 0.2 eV (0.61 on average) were 25% off, and 100% had the right sign. So rev-vdW-DF2 missed our pass mark (0.2 eV and 25%, with differences under 50% off and 85% right in sign). Trends between faces are barely tested. No measured case had a halogen, a precursor or a large ligand, or was on Mo or a compound."], "members": [{"member": "Ni(111)", "rev-vdW-DF2": -0.75, "r²SCAN+rVV10": -0.91, "optB88-vdW": -0.74, "RPBE": -0.84}, {"member": "Rh(111)", "rev-vdW-DF2": -0.79, "r²SCAN+rVV10": -0.98, "optB88-vdW": -0.81, "RPBE": -0.95}], "agreement": {"margin": 0.05, "all methods but RPBE": {"on_each_member's_sign": {"agree": 2, "disagree": 0}, "on_each_pair's_order": {"agree": 0, "disagree": 0, "too_close_to_tell": 1}}, "all methods": {"on_each_member's_sign": {"agree": 2, "disagree": 0}, "on_each_pair's_order": {"agree": 0, "disagree": 0, "too_close_to_tell": 1}}, "r²SCAN+rVV10 against rev-vdW-DF2": {"on_each_member's_sign": {"agree": 2, "disagree": 0}, "on_each_pair's_order": {"agree": 0, "disagree": 0, "too_close_to_tell": 1}, "mean_difference": -0.175, "mean_absolute_difference_as_percent_of_the_mean_size": 22.7, "mean_absolute_difference_in_changes_between_members_as_percent_of_their_mean_size": null}, "optB88-vdW against rev-vdW-DF2": {"on_each_member's_sign": {"agree": 2, "disagree": 0}, "on_each_pair's_order": {"agree": 0, "disagree": 0, "too_close_to_tell": 1}, "mean_difference": -0.005, "mean_absolute_difference_as_percent_of_the_mean_size": 1.9, "mean_absolute_difference_in_changes_between_members_as_percent_of_their_mean_size": null}, "RPBE against rev-vdW-DF2": {"on_each_member's_sign": {"agree": 2, "disagree": 0}, "on_each_pair's_order": {"agree": 0, "disagree": 0, "too_close_to_tell": 1}, "mean_difference": -0.125, "mean_absolute_difference_as_percent_of_the_mean_size": 16.2, "mean_absolute_difference_in_changes_between_members_as_percent_of_their_mean_size": null}}}, {"quantity": "the barrier, as the rise from the reactants to the highest of them, the top and the products, in eV", "methods_and_checks": ["Plane-wave PAW DFT. rev-vdW-DF2 made the structures and vibrations, from starts that learned potentials proposed, and r²SCAN+rVV10, optB88-vdW and RPBE are single points on those structures. optB88-vdW is close kin to rev-vdW-DF2, so their agreement shows little, and RPBE has no dispersion, so it binds large fragments too weakly. A star marks what is adsorbed. Each fragment is alone in its cell on a clean face, where a film that grows is crowded and rough. Energies are electronic, with no zero-point energy unless they say so. Against 15 barriers of small molecules on Ru, Rh, Ir and NiAl, derived from measurements (three are those of functionals that match molecular beams, one of them RPBE), the mean absolute error was 0.41 eV (46% of the mean size) in rev-vdW-DF2, 0.50 (55%) in r²SCAN+rVV10, 0.35 (39%) in optB88-vdW and 0.16 (18%) in RPBE. On average rev-vdW-DF2 put the 7 from the gas 0.56 eV (77%) too low, the 5 splittings on the surface 0.29 eV (31%) too low and the 3 recombinations 0.28 eV (22%) too high. In rev-vdW-DF2, 29 differences between them of over 0.2 eV (0.87 on average) were 58% off, and 86% had the right sign. So rev-vdW-DF2 missed our pass mark (0.2 eV and 25%, with differences under 50% off and 85% right in sign). RPBE met it. Trends between faces are barely tested. No measured case had a halogen, a precursor or a large ligand, or was on Mo or a silicide."], "members": [{"member": "Ni(111)", "rev-vdW-DF2": 0.03, "r²SCAN+rVV10": 0.02, "optB88-vdW": 0.01, "RPBE": 0.0}, {"member": "Rh(111)", "rev-vdW-DF2": 0.05, "r²SCAN+rVV10": 0.05, "optB88-vdW": 0.03, "RPBE": 0.03}], "agreement": {"margin": 0.05, "all methods but RPBE": {"on_each_member's_sign": {"agree": 0, "disagree": 0, "too_close_to_tell": 2}, "on_each_pair's_order": {"agree": 0, "disagree": 0, "too_close_to_tell": 1}}, "all methods": {"on_each_member's_sign": {"agree": 0, "disagree": 0, "too_close_to_tell": 2}, "on_each_pair's_order": {"agree": 0, "disagree": 0, "too_close_to_tell": 1}}, "r²SCAN+rVV10 against rev-vdW-DF2": {"on_each_member's_sign": {"agree": 0, "disagree": 0, "too_close_to_tell": 2}, "on_each_pair's_order": {"agree": 0, "disagree": 0, "too_close_to_tell": 1}, "mean_difference": -0.005, "mean_absolute_difference_as_percent_of_the_mean_size": null, "mean_absolute_difference_in_changes_between_members_as_percent_of_their_mean_size": null}, "optB88-vdW against rev-vdW-DF2": {"on_each_member's_sign": {"agree": 0, "disagree": 0, "too_close_to_tell": 2}, "on_each_pair's_order": {"agree": 0, "disagree": 0, "too_close_to_tell": 1}, "mean_difference": -0.02, "mean_absolute_difference_as_percent_of_the_mean_size": null, "mean_absolute_difference_in_changes_between_members_as_percent_of_their_mean_size": null}, "RPBE against rev-vdW-DF2": {"on_each_member's_sign": {"agree": 0, "disagree": 0, "too_close_to_tell": 2}, "on_each_pair's_order": {"agree": 0, "disagree": 0, "too_close_to_tell": 1}, "mean_difference": -0.025, "mean_absolute_difference_as_percent_of_the_mean_size": null, "mean_absolute_difference_in_changes_between_members_as_percent_of_their_mean_size": null}}}]}